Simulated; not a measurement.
{"formula": "La5Ni2Al3", "space_group": "Cmcm", "property": "relaxed structure and formation energy", "method": {"name": "r²SCAN", "program": "dft", "known_error": "On alloys and other crystals with few anions or none in our tests, it missed measured formation enthalpies by 0.05 eV per atom and volumes by 1.5% on average. Its competing phases and elements may have used one too. Put on one zero, their energies agreed within 0.13 meV per atom in nine of ten, but about one magnetic run in fifty ended in another state."}, "notes": ["A learned potential took the relaxation's first steps, and DFT finished it. No distortion of lower symmetry was looked for, except any that an order of spins or orbitals brings, so the crystal may be unstable against one.", "The hull is built from a list of measured and predicted phases of these elements, in the same method. Most of those were relaxed by a learned potential and then loosely by DFT, which in a few left the potential's cell as it was.", "In our tests the cohesive energies of 22 transition metals missed by 0.4 eV per atom on average, and a compound carries its elements' errors in proportion.", "The states at the Fermi level are averaged over about 0.1 eV.", "A label such as La1 counts that element's sites, in the structure's order.", "The formation energy is relative to double hcp La, ferromagnetic fcc Ni and fcc Al.", "Our list of phases has no other structure of this formula, so none was compared."], "values": {"formation_energy_eV_per_atom": -0.419, "energy_above_hull_meV_per_atom": 3, "cohesive_energy_eV_per_atom": 4.39, "band_gap_eV": 0.0, "states_at_fermi_level_per_eV_per_atom": 0.84, "unenhanced_sommerfeld_coefficient_mJ_per_K2_per_mol_of_atoms": 1.99, "density_g_per_cm3": 5.78, "volume_Å3_per_atom": 25.67, "magnetic_order": "none", "dimensions_of_bonding": 3, "is_polar": false, "nearest_neighbours_Å": {"Ni–Al": 2.45, "La–Ni": 2.74, "La–Al": 3.23}, "neighbours": {"La1": "4 Ni (2 at 2.74 and 2 at 3.27 Å, the nearest two 92° apart), 6 Al (1 at 3.33, 4 at 3.42 and 1 at 3.55 Å) and 8 La (2 at 3.92 and 6 at 4.17 Å)", "La2": "2 Ni at 2.96 Å (106° apart), 5 Al (3 at 3.27 and 2 at 3.46 Å) and 5 La (2 at 3.41, 1 at 3.57 and 2 at 3.84 Å)", "La3": "5 Al (1 at 3.23, 2 at 3.27 and 2 at 3.71 Å), 8 La at 3.41 to 4.17 Å and 2 Ni at 3.71 Å", "Ni": "3 Al (1 at 2.45 and 2 at 2.47 Å), 1 Ni at 2.66 Å and 4 La (1 at 2.74, 2 at 2.96 and 1 at 3.27 Å)", "Al1": "2 Ni at 2.45 Å (108° apart) and 8 La at 3.23 to 3.55 Å", "Al2": "2 Ni at 2.47 Å (65° apart) and 9 La at 3.27 to 3.71 Å"}, "lowest_mixture_of_other_formulas": [{"formula": "LaNiAl", "space_group": "C2/m", "share_of_atoms": 0.6, "formation_energy_eV_per_atom": -0.532, "structure_is_from": "OQMD"}, {"formula": "La3Al", "space_group": "P6_3/mmc", "share_of_atoms": 0.4, "formation_energy_eV_per_atom": -0.259, "structure_is_from": "the Materials Project"}], "energy_above_that_mixture_meV_per_atom": 3}, "structure": {"cell": {"a": 14.283, "b": 6.885, "c": 10.439}, "sites": [["La", "4c", 0, 0.1051, 0.25], ["La", "8e", 0.3751, 0, 0], ["La", "8g", 0.2168, 0.7552, 0.25], ["Ni", "8f", 0, 0.1699, 0.5606], ["Al", "4c", 0, 0.6209, 0.25], ["Al", "8e", 0.1459, 0, 0]], "relaxed_in": "r²SCAN", "before_relaxation": {"source": "a calculated one from the Materials Project", "space_group": "Cmcm", "cell": {"a": 14.266, "b": 6.885, "c": 10.425}, "sites": [["La", "4c", 0, 0.1061, 0.25], ["La", "8e", 0.3747, 0, 0], ["La", "8g", 0.2169, 0.7554, 0.25], ["Ni", "8f", 0, 0.17, 0.5608], ["Al", "4c", 0, 0.6209, 0.25], ["Al", "8e", 0.146, 0, 0]]}}, "notes_on_the_results": {"notes": ["The relaxed crystal is itself among the listed phases, one from the Materials Project, and the Materials Project or the COD lists a sample in its space group.", "No lower state came from starting with parallel or opposed spins."]}, "run_times": {"relaxation_and_ground_state": ["r²SCAN single point, 2 runs (20 atoms): 24 s (72 k-points, light settings) and 89 s (24 k-points, spin-polarised) on 4 vCPUs (AMD EPYC).", "r²SCAN single point, 19 runs: from 10 s (20 atoms, 108 k-points, light settings) to 74 s (40 atoms, 54 k-points, spin-polarised, light settings) on 16 vCPUs, summing to 8.9 min.", "r²SCAN relaxation (20 atoms, 108 k-points, 6 steps): 30 s on 16 vCPUs (AMD EPYC).", "r²SCAN single point with band energies (20 atoms, 96 k-points, bands at 106 k-points): 40 s on 16 vCPUs (AMD EPYC).", "Together these used 2.8 vCPU-hours."]}}